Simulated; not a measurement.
{"formula": "RbP11", "space_group": "P2_1/m", "property": "relaxed structure and formation energy", "method": {"name": "r²SCAN+rVV10", "program": "dft", "known_error": "On layered crystals in our tests, it missed measured formation enthalpies by 0.08 eV per atom and volumes by 1.9% on average. Its competing phases and elements may have used any of our builds. Put on one zero, their energies agreed within 0.13 meV per atom in nine of ten, but about one magnetic run in fifty ended in another state."}, "notes": ["A learned potential took the relaxation's first steps, and DFT finished it. No distortion of lower symmetry was looked for, except any that an order of spins or orbitals brings, so the crystal may be unstable against one.", "The hull is built from a list of measured and predicted phases of these elements, in the same method. Most of those were relaxed by a learned potential and then loosely by DFT, which in a few left the potential's cell as it was.", "A label such as P1 counts that element's sites, in the structure's order.", "The formation energy is relative to bcc Rb and black P (measured enthalpies usually start from red P or else from white P, which lies higher).", "Our list of phases has no other structure of this formula, so none was compared.", "The relaxed crystal is itself among the listed phases, one from the Materials Project."], "caution": "Some of these results are doubtful; see the notes after them.", "structure": {"cell": {"a": 6.527, "b": 9.738, "c": 17.88, "beta": 94.64}, "sites": [["Rb", "4f", 0.0788, 0.0347, 0.1652], ["P", "2e", 0.3443, 0.25, 0.5405], ["P", "2e", 0.4035, 0.25, 0.9039], ["P", "2e", 0.4777, 0.25, 0.2788], ["P", "2e", 0.6271, 0.25, 0.6271], ["P", "2e", 0.7343, 0.25, 0.9186], ["P", "2e", 0.7563, 0.25, 0.0389], ["P", "2e", 0.8069, 0.25, 0.277], ["P", "2e", 0.882, 0.25, 0.3965], ["P", "4f", 0.1389, 0.095, 0.584], ["P", "4f", 0.2066, 0.1321, 0.7065], ["P", "4f", 0.2989, 0.0877, 0.9785], ["P", "4f", 0.3142, 0.588, 0.5579], ["P", "4f", 0.4066, 0.0856, 0.3598], ["P", "4f", 0.4547, 0.5957, 0.2911], ["P", "4f", 0.4521, 0.5871, 0.9253]], "relaxed_in": "r²SCAN+rVV10", "before_relaxation": {"source": "a calculated one from the Materials Project", "space_group": "P2_1/m", "cell": {"a": 6.712, "b": 9.739, "c": 18.368, "beta": 94.58}, "sites": [["Rb", "4f", 0.0751, 0.0284, 0.1673], ["P", "2e", 0.3429, 0.25, 0.5435], ["P", "2e", 0.4178, 0.25, 0.9053], ["P", "2e", 0.483, 0.25, 0.2801], ["P", "2e", 0.6212, 0.25, 0.6263], ["P", "2e", 0.7374, 0.25, 0.9237], ["P", "2e", 0.7471, 0.25, 0.0406], ["P", "2e", 0.802, 0.25, 0.2772], ["P", "2e", 0.8765, 0.25, 0.3931], ["P", "4f", 0.1467, 0.0954, 0.5872], ["P", "4f", 0.2174, 0.1326, 0.7058], ["P", "4f", 0.308, 0.0883, 0.9761], ["P", "4f", 0.3127, 0.5888, 0.5615], ["P", "4f", 0.4145, 0.0871, 0.3595], ["P", "4f", 0.4546, 0.5958, 0.2938], ["P", "4f", 0.4599, 0.5877, 0.9276]]}}, "values": {"formation_energy_eV_per_atom": -0.164, "energy_above_hull_meV_per_atom": 0, "cohesive_energy_eV_per_atom": 3.48, "band_gap_eV": 0.55, "gap_is_direct": false, "least_direct_gap_eV": 0.71, "density_g_per_cm3": 2.5, "volume_Å3_per_atom": 23.6, "magnetic_order": "none", "dimensions_of_bonding": 2, "is_polar": false, "nearest_neighbours_Å": {"P–P": 2.15, "Rb–P": 3.42}, "neighbours": {"Rb": "10 P at 3.42 to 3.80 Å [1 more P at 3.96 Å]", "P1, P4, P12 and P13": "3 P at 2.19 to 2.31 Å", "P2, P8 and P9": "3 P at 2.15 to 2.23 Å", "P3 and P6": "3 P at 2.15 to 2.23 Å and 2 Rb at 3.63 to 3.80 Å", "P5 and P7": "2 P at 2.15 Å (96 to 98° apart) and 2 Rb at 3.42 to 3.48 Å", "P10": "3 P (1 at 2.23, 1 at 2.24 and 1 at 2.30 Å) and 1 Rb at 3.47 Å", "P11 and P15": "3 P at 2.21 to 2.27 Å and 2 Rb at 3.61 to 3.77 Å", "P14": "3 P (2 at 2.19 and 1 at 2.24 Å) and 1 Rb at 3.43 Å"}, "lowest_mixture_of_other_formulas": [{"formula": "RbP15", "space_group": "P-1", "share_of_atoms": 0.8, "formation_energy_eV_per_atom": -0.128, "structure_is_from": "the Materials Project"}, {"formula": "RbP5", "space_group": "Pmc2_1", "share_of_atoms": 0.2, "formation_energy_eV_per_atom": -0.307, "structure_is_from": "OQMD"}], "energy_above_that_mixture_meV_per_atom": 0}, "notes_on_the_results": {"notes": ["With a gap as narrow as this crystal's, r²SCAN+rVV10 can put the wrong valley lowest, as it does in Ge.", "The strongest bonds, judged by their lengths, form layers, and the shortest contact between those is P–P at 3.34 Å.", "No moments survive from a start with parallel spins.", "The band gap is indirect, from the zone-boundary point k = (0.5, 0, 0) to Γ. The least direct gap lies at Γ. Here k is in the reciprocal axes of the conventional cell.", "At its size, the gap in r²SCAN+rVV10 is typically 20 to 40% too narrow, by our tests, and can be under half the real one."]}, "run_times": {"relaxation_and_ground_state": ["The learned potential PET-MAD, first guess at the structure, which DFT may not use (48 atoms): 12 s on 4 vCPUs (AMD EPYC).", "r²SCAN+rVV10 single point (48 atoms, 12 k-points, spin-polarised): 60 s on 16 vCPUs (Intel Xeon).", "r²SCAN+rVV10 relaxation, 2 runs (48 atoms): 4 s (36 k-points, 2 steps) and 6 s (24 k-points, 9 steps) on one H100 GPU.", "r²SCAN+rVV10 single point with band energies, 2 runs (48 atoms, 24 k-points): 11 s (bands at 20 k-points) and 38 s (bands at 52 k-points) on 16 vCPUs (Intel Xeon).", "Together these used 30 vCPU-minutes and 10 s of an H100."]}}